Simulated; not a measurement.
{"formula": "Au2GaBi", "space_group": "Pmmn", "property": "relaxed structure and formation energy", "method": {"name": "r²SCAN", "program": "dft", "known_error": "On compounds other than oxides and halides in our tests, it missed measured formation enthalpies by 0.06 eV per atom and volumes by 1.6% on average. Its competing phases and elements may have used any of our builds. Put on one zero, their energies agreed within 0.13 meV per atom in nine of ten, but about one magnetic run in fifty ended in another state."}, "notes": ["A learned potential took the relaxation's first steps, and DFT finished it. No distortion of lower symmetry was looked for, except any that an order of spins or orbitals brings, so the crystal may be unstable against one.", "The values with spin–orbit coupling rest on a further run, with no atom moved. All the others leave it out.", "The hull is built from a list of measured and predicted phases of these elements, in the same method. Most of those were relaxed by a learned potential and then loosely by DFT, which in a few left the potential's cell as it was.", "In our tests the cohesive energies of 22 transition metals missed by 0.4 eV per atom on average, and a compound carries its elements' errors in proportion.", "Without spin–orbit coupling, which lowers free atoms of Tl, Pb, Bi and Po, the cohesive energy is too high.", "The states at the Fermi level are averaged over about 0.1 eV.", "The formation energy is relative to fcc Au, α-Ga and rhombohedral Bi.", "Our list of phases has no other structure of this formula, so none was compared."], "structure": {"origin_choice": 2, "cell": {"a": 4.158, "b": 5.557, "c": 7.697}, "sites": [["Au", "4e", 0.25, 0.503, 0.2095], ["Ga", "2a", 0.25, 0.25, 0.9184], ["Bi", "2b", 0.25, 0.75, 0.5773]], "relaxed_in": "r²SCAN", "before_relaxation": {"source": "a calculated one from the Alexandria database", "space_group": "Pmmn", "origin_choice": 2, "cell": {"a": 4.191, "b": 5.619, "c": 7.804}, "sites": [["Au", "4e", 0.25, 0.5024, 0.2126], ["Ga", "2a", 0.25, 0.25, 0.9184], ["Bi", "2b", 0.25, 0.75, 0.5734]]}}, "values": {"formation_energy_eV_per_atom": -0.094, "energy_above_hull_meV_per_atom": 26, "cohesive_energy_eV_per_atom": 3.09, "band_gap_eV": 0.0, "states_at_fermi_level_per_eV_per_atom": 0.36, "unenhanced_sommerfeld_coefficient_mJ_per_K2_per_mol_of_atoms": 0.84, "density_g_per_cm3": 12.56, "volume_Å3_per_atom": 22.23, "magnetic_order": "none", "formation_energy_with_spin_orbit_eV_per_atom": -0.094, "band_gap_with_spin_orbit_eV": 0.0, "states_at_fermi_level_with_spin_orbit_per_eV_per_atom": 0.38, "dimensions_of_bonding": 3, "is_polar": false, "nearest_neighbours_Å": {"Au–Ga": 2.65, "Au–Bi": 3.0}, "neighbours": {"Au": "3 Ga (1 at 2.65 and 2 at 2.68 Å), 2 Au at 2.75 and 2.81 Å and 3 Bi (2 at 3.00 and 1 at 3.15 Å)", "Ga": "6 Au (2 at 2.65 and 4 at 2.68 Å)", "Bi": "6 Au (4 at 3.00 and 2 at 3.15 Å)"}, "shortest_distances_of_other_pairs_Å": {"Bi–Bi": 3.67, "Ga–Ga": 3.69, "Ga–Bi": 3.82}, "lowest_mixture_of_other_formulas": [{"formula": "Au3Ga2", "space_group": "Pnma", "share_of_atoms": 0.625, "formation_energy_eV_per_atom": -0.187, "structure_is_from": "Alexandria"}, {"formula": "AuBi", "space_group": "P6_3/mmc", "share_of_atoms": 0.25, "formation_energy_eV_per_atom": -0.012, "structure_is_from": "Alexandria"}, {"formula": "Bi", "share_of_atoms": 0.125}], "energy_above_that_mixture_meV_per_atom": 26}, "notes_on_the_results": {"notes": ["No lower state came from starting with parallel spins."]}, "run_times": {"relaxation_and_ground_state": ["The learned potential PET-MAD, first guess at the structure, which DFT may not use (8 atoms): 10 s on 4 vCPUs (AMD EPYC).", "r²SCAN single point, 5 runs (8 atoms): from 8 s (180 k-points, light settings) to 16 s (180 k-points, spin-polarised, light settings) on 4 vCPUs (AMD EPYC), summing to 58 s.", "r²SCAN relaxation, 2 runs (8 atoms): 10 s (210 k-points, 7 steps) and 13 s (490 k-points, 5 steps) on 16 vCPUs (AMD EPYC).", "r²SCAN single point with band energies (8 atoms, 240 k-points, bands at 240 k-points): 9 s on 16 vCPUs (AMD EPYC).", "r²SCAN single point with density of states (8 atoms, 108 k-points, 864-point k-mesh for the density of states): 14 s on 4 vCPUs (AMD EPYC).", "r²SCAN+SOC single point with density of states (8 atoms, 108 k-points, 864-point k-mesh for the density of states): 31 s on 16 vCPUs (AMD EPYC).", "Together these used 22 vCPU-minutes."]}}